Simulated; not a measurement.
{"series": "Responses to fields and strains: ZrO2 with n Mg on cation sites and n anion vacancies, in a cell of 32 formula units, as a (001) film at +2% strain", "what_changes": "the number n", "about": "These values are gathered from the members' own records, and the series may have further members that aren't given here. A pair of members is compared in the methods that have both. The methods disagree on it if two put it in opposite orders, each by more than any stated margin, and it's otherwise too close to tell if one is within that margin. Signs are counted likewise. A percentage is null where the mean size is within the margin. Agreement between methods doesn't show that they're right.", "quantities": [{"quantity": "the polar phase's static permittivity normal to the film", "methods_and_checks": ["DFT, for one domain at 0 K, from structures that the learned potential PET-MAD proposed. Each functional has its own relaxations. Against measurements, the static permittivity of stress-free cells in r²SCAN+rVV10 had errors of −31 to +145% (8 values) in HfO2 and its alloys and −11 to +27% (6 values) in ZrO2 and its alloys."], "members": [{"member": "n = 0 (Zr32O64)", "r²SCAN+rVV10": 28.6, "r²SCAN": 29.8, "PBEsol": 29.5, "LDA": 27.0}, {"member": "n = 1 (Zr31MgO63)", "r²SCAN+rVV10": 29.1, "r²SCAN": 30.3, "PBEsol": 30.0, "LDA": 27.6}, {"member": "n = 2 (Zr30Mg2O62)", "note": "In r²SCAN the polar cell lies 26% of the way from the pure phase to the tetragonal phase, so its piezoelectric constants can be far from an undistorted one's. The polar phase's ions don't respond linearly to fields of ±1 MV/cm in r²SCAN+rVV10, so its linear values may hold only for much smaller ones.", "r²SCAN+rVV10": 38.8, "r²SCAN": 48.3, "PBEsol": 35.6}], "agreement": {"margin": 0.4, "all methods": {"on_each_member's_sign": {"agree": 3, "disagree": 0}, "on_each_pair's_order": {"agree": 3, "disagree": 0}}, "r²SCAN against r²SCAN+rVV10": {"on_each_member's_sign": {"agree": 3, "disagree": 0}, "on_each_pair's_order": {"agree": 3, "disagree": 0}, "mean_difference": 3.97, "mean_absolute_difference_as_percent_of_the_mean_size": 12.3, "mean_absolute_difference_in_changes_between_members_as_percent_of_their_mean_size": 81.4}, "PBEsol against r²SCAN+rVV10": {"on_each_member's_sign": {"agree": 3, "disagree": 0}, "on_each_pair's_order": {"agree": 3, "disagree": 0}, "mean_difference": -0.467, "mean_absolute_difference_as_percent_of_the_mean_size": 5.2, "mean_absolute_difference_in_changes_between_members_as_percent_of_their_mean_size": 40.2}, "LDA against r²SCAN+rVV10": {"on_each_member's_sign": {"agree": 2, "disagree": 0}, "on_each_pair's_order": {"agree": 1, "disagree": 0}, "mean_difference": -1.55, "mean_absolute_difference_as_percent_of_the_mean_size": 5.4, "mean_absolute_difference_in_changes_between_members_as_percent_of_their_mean_size": 20.0}}}, {"quantity": "the polar phase's e33, in C/m²", "methods_and_checks": ["DFT, for one domain at 0 K, from structures that the learned potential PET-MAD proposed. Each functional has its own relaxations. Signs are for an axis along the polarisation, as counted from the fluorite structure. This quantity wasn't checked against measurements in HfO2 or ZrO2."], "members": [{"member": "n = 0 (Zr32O64)", "r²SCAN+rVV10": -2.28, "r²SCAN": -2.16, "PBEsol": -2.19, "LDA": -2.35}, {"member": "n = 1 (Zr31MgO63)", "r²SCAN+rVV10": -2.07, "r²SCAN": -1.95, "PBEsol": -2.0, "LDA": -2.16}, {"member": "n = 2 (Zr30Mg2O62)", "note": "In r²SCAN the polar cell lies 26% of the way from the pure phase to the tetragonal phase, so its piezoelectric constants can be far from an undistorted one's. The polar phase's ions don't respond linearly to fields of ±1 MV/cm in r²SCAN+rVV10, so its linear values may hold only for much smaller ones.", "r²SCAN": -1.95, "PBEsol": -1.63}]}, {"quantity": "the polar phase's d33 with its plane clamped, in pm/V", "methods_and_checks": ["DFT, for one domain at 0 K, from structures that the learned potential PET-MAD proposed. Each functional has its own relaxations. Signs are for an axis along the polarisation, as counted from the fluorite structure. This quantity wasn't checked against measurements in HfO2 or ZrO2."], "members": [{"member": "n = 0 (Zr32O64)", "r²SCAN+rVV10": -6.64, "r²SCAN": -6.19, "PBEsol": -6.59, "LDA": -6.95}, {"member": "n = 1 (Zr31MgO63)", "r²SCAN+rVV10": -6.12, "r²SCAN": -5.78, "PBEsol": -6.15, "LDA": -6.46}, {"member": "n = 2 (Zr30Mg2O62)", "note": "In r²SCAN the polar cell lies 26% of the way from the pure phase to the tetragonal phase, so its piezoelectric constants can be far from an undistorted one's. The polar phase's ions don't respond linearly to fields of ±1 MV/cm in r²SCAN+rVV10, so its linear values may hold only for much smaller ones.", "r²SCAN": -7.08, "PBEsol": -4.99}]}, {"quantity": "the tetragonal phase's static permittivity normal to the film, with its fourfold axis in the film's plane", "methods_and_checks": ["DFT, for one domain at 0 K, from structures that the learned potential PET-MAD proposed. Each functional has its own relaxations. Against measurements, the static permittivity of stress-free cells in r²SCAN+rVV10 had errors of −31 to +145% (8 values) in HfO2 and its alloys and −11 to +27% (6 values) in ZrO2 and its alloys."], "members": [{"member": "n = 0 (Zr32O64)", "note": "In every method the tetragonal cell has distorted with the cell's own period, and only 0% of the Hf and Zr that could have eight bonds keep them. That can halve its permittivity.", "r²SCAN+rVV10": 20.3, "r²SCAN": 20.7, "LDA": 19.7}, {"member": "n = 2 (Zr30Mg2O62)", "note": "In r²SCAN+rVV10 the tetragonal cell has distorted with the cell's own period, and only 58% of the Hf and Zr that could have eight bonds keep them. That can halve its permittivity. In r²SCAN+rVV10 the tetragonal cell would deform if it were wholly free, so its permittivity is only that of a held cell. The other methods weren't tested for that. The tetragonal phase's ions don't respond linearly to fields of ±1 MV/cm in r²SCAN+rVV10, so its linear values may hold only for much smaller ones.", "r²SCAN+rVV10": 55.1}]}, {"quantity": "the monoclinic phase's static permittivity normal to the film, with its long axis (when stress-free) in the film's plane and its twofold axis in the film's plane", "methods_and_checks": ["DFT, for one domain at 0 K, from structures that the learned potential PET-MAD proposed. Each functional has its own relaxations. Against measurements, the static permittivity of stress-free cells in r²SCAN+rVV10 had errors of −31 to +145% (8 values) in HfO2 and its alloys and −11 to +27% (6 values) in ZrO2 and its alloys."], "members": [{"member": "n = 0 (Zr32O64)", "r²SCAN+rVV10": 22.2, "r²SCAN": 22.6, "PBEsol": 23.3, "LDA": 22.0}, {"member": "n = 1 (Zr31MgO63)", "r²SCAN+rVV10": 21.3, "r²SCAN": 21.8, "PBEsol": 22.3, "LDA": 21.0}, {"member": "n = 2 (Zr30Mg2O62)", "r²SCAN+rVV10": 20.5, "r²SCAN": 20.9, "PBEsol": 21.5}], "agreement": {"margin": 0.2, "all methods": {"on_each_member's_sign": {"agree": 3, "disagree": 0}, "on_each_pair's_order": {"agree": 3, "disagree": 0}}, "r²SCAN against r²SCAN+rVV10": {"on_each_member's_sign": {"agree": 3, "disagree": 0}, "on_each_pair's_order": {"agree": 3, "disagree": 0}, "mean_difference": 0.433, "mean_absolute_difference_as_percent_of_the_mean_size": 2.0, "mean_absolute_difference_in_changes_between_members_as_percent_of_their_mean_size": 5.9}, "PBEsol against r²SCAN+rVV10": {"on_each_member's_sign": {"agree": 3, "disagree": 0}, "on_each_pair's_order": {"agree": 3, "disagree": 0}, "mean_difference": 1.03, "mean_absolute_difference_as_percent_of_the_mean_size": 4.8, "mean_absolute_difference_in_changes_between_members_as_percent_of_their_mean_size": 5.9}, "LDA against r²SCAN+rVV10": {"on_each_member's_sign": {"agree": 2, "disagree": 0}, "on_each_pair's_order": {"agree": 1, "disagree": 0}, "mean_difference": -0.25, "mean_absolute_difference_as_percent_of_the_mean_size": 1.1, "mean_absolute_difference_in_changes_between_members_as_percent_of_their_mean_size": 11.1}}}]}